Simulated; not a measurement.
{"property": "capture of carriers at a defect's level", "host": "silicon", "formula": "Si", "space_group": "Fd-3m", "defect": "Al on a site of Si next to Sn on a site of Si", "symbol": "Al_Si–Sn_Si", "level": "(0/-1)", "series": ["Capture at the levels of Al_Si–Sn_Si in silicon", "Capture at the (0/-1) level of Al_Si in silicon, alone and with a neighbouring defect", "Capture at the (0/-1) level of Sn_Si in silicon, alone and with a neighbouring defect"], "method": "Every value is calculated by DFT, and not measured, in our plane-wave PAW DFT code. Each is under its method's name: the screened hybrid HSE06; DD-r²SCAN, which is r²SCAN with a share of 1/ε∞ = 0.089 of unscreened exact exchange; the middle-range hybrid HISS; or plain r²SCAN, whose gap is too narrow. The cell has 216 sites, on r²SCAN's lattice, with a shifted 2×2×2 k-mesh and smooth cutoffs centred on 300 eV (HSE06, DD-r²SCAN, HISS and r²SCAN). Each charge's start came from a search of many sites, shapes and spins in r²SCAN and HSE06, on an earlier build. HSE06 relaxed those starts. To find two states that a downhill path joins, one charge's structure is then given the other charge and relaxed. Each method relaxed both states at those spins, and followed each along the line through the minima, with closed shells kept unpolarised. Lower electronic states were searched for at both minima's structures, and not at the other points. The points take a looser SCF tolerance than the default, which moved a test's energy by under 0.2 meV. Where the carrier leaves its orbital on the defect, the difference of the two curves is extended as a straight line. Levels have Kumagai and Oba's correction (Phys. Rev. B 89, 195205), and count from that method's own band edges. Cross-sections follow Alkauskas, Yan and Van de Walle (Phys. Rev. B 90, 075202), on each method's anharmonic curves. All take HSE06's electron–phonon coupling with the bands within 26 meV of the edge, uncorrected for the cell's charge, and a point charge's Sommerfeld factor at HSE06's harmonic mean mass. That analysis is by our own code. There is no spin–orbit coupling, dispersion term, vibrational entropy or narrowing of the gap by vibrations.", "lab_check": {"result": "This kind missed most of the marks that were set before it was compared with measurements. Only its levels passed. The figures are HSE06's, mostly for Si, Ge and GaN, and no gate oxide or silicon nitride was checked.", "levels": "Passed in HSE06 and DD-r²SCAN, and missed in the other two. 55 of 57 were found, and missed by 0.13 eV on average (10% of the gap), and by up to 0.67. DD-r²SCAN's missed by 0.13, HISS's by 0.18 and r²SCAN's by 0.28. Differences within a host missed by 0.14 eV, which is 90% of their mean size, though those over 0.2 eV had the right sign in 93% of pairs. The only three in oxides (Ga₂O₃ and ZnO) were all about 0.4 eV too shallow (34 to 71% of their depth). HSE06's gaps of GaN and AlN are 8% too narrow, and the other hybrids' 5 to 16% too wide. Oxides' gaps may be further off.", "relaxation_energies": "Missed. 20 were too large by 0.17 eV on average (53% of the measured mean), as an offset and not a factor, and the other hybrids' were larger still. In GaN about 0.07 eV of that comes from how the measured ones are defined. Changes within a host were good to 28%, and those over 0.1 eV had the right sign in 96% of pairs. Ten phonon energies were 37% too low, largely as they leave out the ions beyond the cell.", "light": "Missed. All 16 energies were too low, by 0.45 eV on average (17%; DD-r²SCAN's missed by 12% and HISS's by 11%) and by up to 1.3 in ZnO, though changes over 0.2 eV within a host all had the right sign. Ten widths in GaN were within 11% on average, but their order was unreliable.", "cross_sections": "Missed badly. 30 of 44 got a value. The 16 that release under three times their relaxation energy were off by a median factor of 10, and by up to 10⁵. The other 14 were off by a median factor of about 6,000, and by up to 10¹⁰ or more, nearly all too low, as were all 7 at attractive centres.", "barriers": "Missed. The cross-sections' own had a value for only 11, which missed by 0.02 eV on average, or as much as their size. Of the 16 classical barriers on the curves, 8 were under 0.1 eV, and the rest were 0.12 to 2.3 eV. So a high barrier or a small cross-section here doesn't show that the real capture is slow."}, "known_error": "A random sample, of 69 levels of 25 defects, was repeated in HSE06 in a cell about twice as large, at one k-point. In gaps over 2 eV the levels moved by 0.3% of the gap on average, the relaxation energies by 1.5% of their mean and the barriers by 5% of theirs. In narrower gaps those were 1.3%, 7% and 27%, the last mostly in a few cases. Cross-sections typically moved under twofold, but at worst by over 10⁵ (in Ge). By the later, fuller set of those repeats, about one in nine distances between the minima, and one in seven Huang–Rhys factors, moved by 10% or more. Searching 26 crossings in all coordinates changed their barriers by about 20% of their mean, and lowered 5 by over 0.1 eV. In a small cell, VASP's HSE06 repeated 172 sums of the two relaxation energies to 0.3% of their mean in the wider gaps, and to 0.5% in the narrower. In one more it ended in another electronic state, and was 55% higher. A barrier that rests on an extended curve is rough. Searching 61 defects again, with three times the random moves, found a lower state at 7 of their 183 stable charges (4%).", "definitions": "Q is the mass-weighted distance along the straight line from the higher charge's minimum (x = 0) to the lower's (x = 1). A charge's relaxation energy is its energy at the other's structure above its own minimum. Its phonon energy is from the cell's curvature along Q about that minimum, and its Huang–Rhys factor counts the phonons in its relaxation. A barrier on the curves is the least classical energy at which the two states meet, with the carrier at its band's edge. Tunnelling or a crossing off the line can make a real activation energy far lower, and a repulsive centre's field adds to it. Marcus's is (released − λ)²/4λ, for the mean relaxation energy λ, where the two are within twofold. A capture is inverted if it releases more than the final charge's relaxation energy. Light's energies are vertical ones, between the level and that band's edge. They're given where they lie in the gap and both charges keep the carrier on the defect, and don't show that it glows. A width is at half height, for a Gaussian. It takes one vibration along the line for all those in the cell, and so is narrower than they would give wherever soft and stiff ones both take part. A cross-section is for direct capture by many phonons alone, into one final structure, and is the coefficient over √(3kT/m), with the density-of-states mass. It leaves out capture through excited or hydrogen-like states, other vibrations, Auger capture and light, so a real one can be far larger. The carrier is taken to be in its band, though many oxides trap holes by themselves. A host's atom between the sites, with an empty site beside it, has sometimes just swung aside by about 1 Å, with its bonds whole. A small v is a vacancy.", "notes_with_values_in_HSE06_unless_they_name_another_method": ["Some of these results are doubtful; see the notes after them."], "band_gap_eV": {"HSE06": 1.14, "DD-r²SCAN": 1.15, "HISS": 1.42, "r²SCAN": 0.77}, "level_above_valence_band_eV": {"HSE06": 0.2, "DD-r²SCAN": 0.2, "HISS": 0.31}, "distance_between_the_minima_u½Å": {"HSE06": 1.31, "DD-r²SCAN": 1.21, "HISS": 1.47}, "longest_move_of_an_atom_Å": {"HSE06": 0.07, "DD-r²SCAN": 0.06, "HISS": 0.09}, "states": [{"charge": 0, "net_spin_μB": 1, "structure_in_HSE06": "One Al lies on a 4-fold site of Si, with 3 Si at 2.40 Å and 1 Sn at 2.70 Å. One Sn lies on a 4-fold site of Si, with 3 Si at 2.53 Å and 1 Al at 2.70 Å. Those two atoms are 2.70 Å apart.", "relaxation_is_a_rough_one_from_an_extended_curve_in": "HSE06 and DD-r²SCAN", "relaxation_energy_eV": {"HSE06": 0.11, "DD-r²SCAN": 0.1, "HISS": 0.15}, "phonon_energy_meV": {"HSE06": 23, "DD-r²SCAN": 23, "HISS": 24}, "Huang_Rhys_factor": {"HSE06": 4.8, "DD-r²SCAN": 4.5, "HISS": 6.4}}, {"charge": -1, "net_spin_μB": 0, "structure_in_HSE06": "One Al lies on a 4-fold site of Si, with 3 Si at 2.40 Å and 1 Sn at 2.57 Å. One Sn lies on a 4-fold site of Si, with 3 Si at 2.52 Å and 1 Al at 2.57 Å. Those two atoms are 2.57 Å apart.", "relaxation_energy_eV": {"HSE06": 0.15, "DD-r²SCAN": 0.13, "HISS": 0.2}, "phonon_energy_meV": {"HSE06": 28, "DD-r²SCAN": 28, "HISS": 29}, "Huang_Rhys_factor": {"HSE06": 5.3, "DD-r²SCAN": 4.6, "HISS": 6.8}}], "electron_capture": {"reaction": "Al_Si–Sn_Si(0) + e⁻ → Al_Si–Sn_Si(-1)", "centre": "neutral", "energy_released_eV": {"HSE06": 0.94, "DD-r²SCAN": 0.94, "HISS": 1.11}, "barrier_rests_on_an_extended_curve_in": "HSE06, DD-r²SCAN and HISS", "barrier_on_the_curves_eV": {"HSE06": 0.81, "DD-r²SCAN": 0.9, "HISS": 0.92}, "Marcus's_barrier_eV": {"HSE06": 1.25, "DD-r²SCAN": 1.46, "HISS": 1.24}, "emitted_light_eV": {"HSE06": 0.79, "DD-r²SCAN": 0.81, "HISS": 0.91}, "its_width_at_0_K_eV": {"HSE06": 0.15, "DD-r²SCAN": 0.15, "HISS": 0.18}, "absorbed_light_that_frees_the_carrier_eV": {"HISS": 1.26}, "doubts_on_the_cross_section": "In HSE06 the capture releases over three times its relaxation energy, where one vibration gives far too little, and other routes usually take over.", "direct_multiphonon_cross_section_at_300_K_cm²": {"HSE06": "under 1e-24", "DD-r²SCAN": "under 1e-24", "HISS": "under 1e-24"}, "in_HSE06": {"coupling_eV_per_u½Å": 0.005, "coupling_taken_at": "Al_Si–Sn_Si(0)", "Sommerfeld_factor_at_300_K": 1.0}}, "hole_capture": {"reaction": "Al_Si–Sn_Si(-1) + h⁺ → Al_Si–Sn_Si(0)", "centre": "attractive", "energy_released_eV": {"HSE06": 0.2, "DD-r²SCAN": 0.2, "HISS": 0.31}, "barrier_rests_on_an_extended_curve_in": "HSE06, DD-r²SCAN and HISS", "barrier_on_the_curves_eV": {"HSE06": 0.02, "DD-r²SCAN": "0.0 to 0.1, by where the extension begins", "HISS": 0.06}, "Marcus's_barrier_eV": {"HSE06": 0.01, "DD-r²SCAN": 0.02, "HISS": 0.03}, "emitted_light_eV": {"HISS": 0.16}, "absorbed_light_that_frees_the_carrier_eV": {"HSE06": 0.35, "DD-r²SCAN": 0.33, "HISS": 0.51}, "doubts_on_the_cross_section": "A value over 7.5e-14 cm² passes what s-wave scattering allows at 300 K, so it only shows that the capture is very fast.", "direct_multiphonon_cross_section_at_300_K_cm²": {"HSE06": 4e-13, "HISS": 1.8e-13}, "its_range_among_the_hybrids_in_decades": 0.3, "in_HSE06": {"coupling_eV_per_u½Å": 0.054, "coupling_taken_at": "Al_Si–Sn_Si(0)", "Sommerfeld_factor_at_300_K": 6.9, "coefficient_at_300_K_cm³_per_s": 6.2e-06, "cross_section_cm²": {"150 K": 6.5e-13, "450 K": 2.9e-13}, "its_activation_energy_near_300_K_eV": -0.02}}, "agreement_between_methods": {"the_level_lies": {"in the gap's lower half": "HSE06, DD-r²SCAN and HISS"}, "the_lower_barrier_on_the_curves_is": {"the hole's": "HSE06 and HISS"}, "the_electron's_capture_is": {"inverted": "HSE06, DD-r²SCAN and HISS"}, "the_hole's_capture_is": {"inverted": "HSE06, DD-r²SCAN and HISS"}, "range_of_λ_among_the_hybrids_as_percent_of_its_mean": 41}, "atoms_in_HSE06": {"orbital_that_takes_the_carrier": "By Löwdin's projections at x = 0.5 and one k-point, which can make like atoms differ, it has 21% on Sn1 (mostly p) and 12% on Al1 (mostly p), and 15% on the half of the atoms that is furthest from the defect.", "bonds_and_near_distances_that_change_most_Å_from_0_to_-1": ["Al1–Sn1 2.704 → 2.567", "Si2–Si7 2.357 → 2.333", "Si8–Si1 2.357 → 2.333", "Si9–Si3 2.357 → 2.333", "Si10–Si4 2.353 → 2.330", "Si5–Si11 2.353 → 2.330"], "columns": "atom | place at x = 0, in Å from the defect's middle | move to x = 1, in Å | moments at x = 0 and 1, in μB", "nearest_atoms": ["Al1 | -0.78 0.78 0.78 | 0.04 -0.04 -0.04 | 0.13 0.00", "Sn1 | 0.78 -0.78 -0.78 | -0.04 0.04 0.04 | 0.24 0.00", "Si1 | -2.03 2.03 -0.83 | -0.01 0.01 0.04 | 0.03 0.00", "Si2 | 0.83 2.03 2.03 | -0.04 0.01 0.01 | 0.03 0.00", "Si3 | -2.03 -0.83 2.03 | -0.01 0.04 0.01 | 0.03 0.00", "Si4 | 2.20 0.76 -2.20 | 0.01 -0.05 -0.01 | 0.03 0.00", "Si5 | 2.20 -2.20 0.76 | 0.01 -0.01 -0.05 | 0.03 0.00", "Si6 | -0.76 -2.20 -2.20 | 0.05 -0.01 -0.01 | 0.03 0.00", "Si7 | -0.60 3.36 3.36 | 0.00 0.01 0.01 | 0.03 0.00", "Si8 | -3.36 3.36 0.60 | -0.01 0.01 0.00 | 0.03 0.00", "Si9 | -3.36 0.60 3.36 | -0.01 0.00 0.01 | 0.03 0.00", "Si10 | 3.49 -0.73 -3.49 | 0.01 0.00 -0.01 | 0.03 0.00", "Si11 | 3.49 -3.49 -0.73 | 0.01 -0.01 0.00 | 0.03 0.00"]}, "curves_in_HSE06": {"columns": "x | Q in u½Å | the cell's energy in eV above its own minimum, of Al_Si–Sn_Si(0) | of Al_Si–Sn_Si(-1). Brackets mark a point that the curve leaves out, as one charge's electrons are changing their state there or before it, and a dash one that wasn't obtained.", "points": ["-5.18 | -6.78 | 2.547 | (3.701)", "-3.69 | -4.83 | 1.378 | (2.472)", "-2.36 | -3.09 | 0.588 | 1.417", "-1.12 | -1.47 | 0.137 | 0.618", "0.00 | 0.00 | 0.000 | 0.149", "0.25 | 0.33 | 0.007 | 0.085", "0.50 | 0.65 | 0.028 | 0.039", "0.75 | 0.98 | 0.062 | 0.010", "1.00 | 1.31 | (0.088) | 0.000", "1.95 | 2.55 | (0.297) | 0.156", "2.84 | 3.71 | – | 0.630", "3.66 | 4.79 | – | 1.433", "4.46 | 5.84 | – | 2.640"]}, "host_crystal": {"primitive_cell_Å": ["0.0000 2.7221 -2.7221", "-2.7221 -2.7221 0.0000", "0.0000 2.7221 2.7221"], "supercell_matrix": [[-3, -6, -3], [-3, 0, 3], [-3, 0, -3]], "nearest_image_Å": 16.3, "means_over_directions_in_HSE06": {"optical_permittivity": 11.22, "static_permittivity": 11.2}, "masses_of_one_band_and_valley_in_HSE06": {"electron": {"density_of_states": 0.32, "harmonic_mean": 0.26}, "hole": {"density_of_states": 0.57, "harmonic_mean": 0.22}}}, "notes_on_the_results": {"notes_with_values_in_HSE06_unless_they_name_another_method": ["In the search for starts this pair at -1 lay above its separated parts at every Fermi level, so there it isn't bound, and would last only while they can't move.", "In DD-r²SCAN the range of the hole's barrier includes an extension from a point at which two orbitals seem to mix, which tends to be too high.", "In DD-r²SCAN the curves leave out one or more points at or between the minima, from where the energy or slope breaks from their trend, so barriers beyond that are less sure.", "In r²SCAN a carrier spread over the cell on relaxing, so there are no values."]}, "run_times": ["HSE06 relaxation and search for lower electronic states in our DFT code, 3 runs (216 atoms): 26 to 42 s each on one H100.", "HSE06 in our DFT code: both charges' relaxations, the points of both curves, and the searches for lower electronic states (216 atoms): 279 s on one H100.", "HSE06 relaxation of the perfect supercell, and band edges in the primitive cell, in our DFT code (216 atoms): 23 s on one H200.", "HSE06 electron–phonon couplings with the band edges in our DFT code (216 atoms): 228 s on one H100.", "DD-r²SCAN in our DFT code: both charges' relaxations, the points of both curves, and the searches for lower electronic states (216 atoms): 362 s on one H100.", "DD-r²SCAN relaxation of the perfect supercell, and band edges in the primitive cell, in our DFT code (216 atoms): 19 s on one H200.", "HISS in our DFT code: both charges' relaxations, the points of both curves, and the searches for lower electronic states (216 atoms): 279 s on one H100.", "HISS relaxation of the perfect supercell, and band edges in the primitive cell, in our DFT code (216 atoms): 29 s on one H100.", "r²SCAN in our DFT code: both charges' relaxations, the points of both curves, and the searches for lower electronic states (216 atoms): 1,741 s on 32 vCPUs (AMD EPYC 9755).", "r²SCAN relaxation of the perfect supercell, and band edges in the primitive cell, in our DFT code (216 atoms): 36 s on 32 vCPUs (AMD EPYC)."]}